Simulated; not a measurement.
{"title": "Selective deposition: binding and first reactions of HfCp(NMe₂)₃ [(cyclopentadienyl)tris(dimethylamido)hafnium] on α-cristobalite SiO₂(101) with 4.9 single silanols per nm²", "notation": "A star marks what is bound to the surface. Cp is cyclopentadienyl and NMe₂ is dimethylamido.", "series": [{"series": "Selective deposition: HfCp(NMe₂)₃ [(cyclopentadienyl)tris(dimethylamido)hafnium] on each surface", "what_changes": "the surface"}, {"series": "Selective deposition: each precursor on α-cristobalite SiO₂(101) with 4.9 single silanols per nm²", "what_changes": "the precursor"}], "method": {"slab": "The slab was cut from the bulk crystal, with two sheets of tetrahedra. Its lowest layers are held at the bulk's places, and their cut bonds are capped with H. Its top was annealed with the learned potential PET-MAD-S 1.6, and r²SCAN+rVV10 then chose among several forms. For this record DFT relaxed all but the 40 held atoms of the slab's 112 (Si₃₂H₁₆O₆₄), in a periodic cell of 12.86 by 12.86 Å at 99° (1.63 nm²) that is 30 Å high.", "dft": "Plane-wave PAW DFT, with a cutoff of 540 eV (around which the plane waves fade out), the Γ point alone, Gaussian smearing of 0.01 eV and a dipole correction. Each gas is one molecule in a box, at the same cutoff. Structures were converged on r²SCAN+rVV10's own forces, to 0.03 eV/Å unless a doubt says otherwise, by our optimiser, in which a learned potential only chooses the next point. Each energy is then a single point with a search for lower electronic states, magnetic ones included. The values in HSE06-D3(BJ), optB88-vdW, rev-vdW-DF2 and ωB97M-V are such single points on r²SCAN+rVV10's structures, and not those methods' own minima or saddles.", "search_for_poses": "Poses of the whole molecule were proposed by the learned potential PET-MAD-S 1.6.0 and another learned potential, from 240 starts and by brief heating. DFT relaxed 7 of the lowest. The bound state is the lowest that stayed whole, of those and of the reactions' own starts, and a lower one may exist.", "search_for_reactions": "The sorts of reaction were chosen by rule, from the molecule's groups and the face's sites. Each was searched with the potential PET-MAD (PET-MAD-S 1.6, learned from r²SCAN without spin), with D3(BJ) added, from many docked starts at a few sites of each kind and from the lowest poses, by climbing from half-made bonds and by driving them. A second search with a learned potential proposed further paths. DFT followed the likeliest paths of the likeliest sorts, going by their tops and by how firmly their products are held. A product is its own path's, and a lower one may lie at another site. A saddle has a negative curvature in DFT, and was followed down on both sides. No barrier was searched for between the gas, the bound state and a path's own start. A lower path, or another reaction altogether, may exist.", "warnings": "The optimiser's points go through the program's interface for dynamics, which can warn of a trajectory's energy whenever the search jumps to an unrelated structure. A real change of electronic state at a given structure shows against its single point, and is then listed as a doubt.", "states": "All of these are r²SCAN+rVV10's, unless a key names another method. An atom's number is its place in the cell, and a bonded neighbour is any atom within about 1.3 times the sum of the covalent radii, which at a saddle can be a mere contact. Energies count from the surface before the step, with any arriving gas far away. An imaginary wavenumber is from DFT's curvature along a direction that the optimiser's model gave, so its size is a lower limit. A slab's gap and edges are those of the whole thin slab at its k-points, surface states and underside included, so they aren't the material's own. Where a molecule has no bound empty level, its LUMO is a state of its box. The dipole is the whole cell's, and is positive where its positive end is on top. Lists of vibrations hold the other atoms still, and so can give a smaller imaginary one. Positions are those of the molecule and the atoms that hold it, with the vacuum along +z."}, "known_errors": ["This method's transition states missed our check against measurements: r²SCAN+rVV10 put 18 of 19, mostly of small molecules on silicon and metals, lower against the gas than experiments do, and was off by 0.38 eV on average (76% of their mean size, or 3.7 decades in a rate at 250 °C), and rev-vdW-DF2 by 0.30 eV (59%). A second check judged r²SCAN+rVV10's mean errors by pass marks that we fixed beforehand. Its measurements are mostly of small molecules, and its desorptions mostly of weakly bound ones, near 200 K. The 55 free-energy barriers to desorption from metals were 22% off, mostly too high, which passes, but is no better than guessing one value for all (rev-vdW-DF2 was 30% off, mostly too low, and misses). Without Au and Ag r²SCAN+rVV10's error is 32%, which would miss. The 31 on bare oxides and graphite were 18% off, which passes (rev-vdW-DF2 was 29% off, and misses). The 20 prefactors of desorption were 1.5 decades off, mostly too high, which only just passes, but is no better than guessing one value for all. The 16 free-energy barriers to a first reaction on metals were 26% off, mostly too low, which misses (rev-vdW-DF2 was 26% off, mostly too low, and misses). The 14 free-energy barriers to a layer's decomposition on metals were 51% off, mostly too high, which misses, and is no better than guessing one value for all (rev-vdW-DF2 was 50% off, and misses). The worst was four times too high, in a perfect layer that left its fragments no free site, and 3 more layers gave no value. The 10 chances that a precursor reacts at a collision were 4.2 decades off, too high in 8, which misses, and is no better than guessing one value for all (rev-vdW-DF2 was 4.0 decades off, too high in 8, and misses). About half of those references are our estimates from the dose that saturates a face, whereas the calculation is for its best site. The 12 chances that H₂ or CH₄ reacts at a collision with a metal were 1.6 decades off, too high in 12, which passes (rev-vdW-DF2 was 1.0 decades off, too high in 10, and passes). The 43 full layers' densities were 27% off, which misses. On metals the outcome was right for 42 of 43 molecules that react on heating, and 18 of 27 that leave whole, which misses. Another 5 of its slowest cases hadn't ended. No rate was checked for a precursor of Mo, Ru or Hf, on a native oxide, or for any precursor on a layer.", "In r²SCAN+rVV10, 39 bound states moved by 0.02 eV on average (1% of the binding), and by 0.2 eV at most. The tops of 34 fastest reactions moved by 0.11 eV (11% of the barrier): four were lower by 0.1 to 0.5 eV, and three were higher, the worst by 0.8 and 1.2 eV. Once a slower reaction's top fell by 0.5 eV, which made it the fastest. Both searches share their potentials and their rules for sites, so they can miss the same path.", "Outside the rates, energies are electronic ones, extrapolated to no smearing, with no zero-point, thermal or entropy terms and no spin–orbit coupling. They hold for this slab and coverage, and the slab's size wasn't varied for this case.", "The face is one ideal slab, without steps, defects or impurities other than any that its description names, and it carries one such molecule in each cell.", "These are calculated steps on ideal slabs, and no forecast of whether or where a film grows, even where the methods agree. A rule that we built on such steps called 22 of 50 published cases of selective deposition rightly (44%), where always saying “no selectivity” gets 25."], "binding": {"value": {"quantity": "adsorption energy, which is negative where it binds. With its sign turned it's the barrier to desorption, if none lies in the way of adsorption", "eV": {"r²SCAN+rVV10": -1.15, "HSE06-D3(BJ)": -1.18, "optB88-vdW": -1.29, "rev-vdW-DF2": -1.0, "ωB97M-V": -1.13}, "agreement": "The slab's 5 methods with dispersion agree on the sign, and span 0.29 eV, or 25% of r²SCAN+rVV10's value."}, "relaxed_poses_above_the_lowest_in_r²SCAN+rVV10_eV": "0.00, 0.01, 0.04, 0.19, 0.34, 0.37, 0.37. These are the relaxations' own energies, before any search for a lower magnetic state.", "held_by": "1 hydrogen bond between its N and the face's H", "shortest_distances_Å": {"its N to the face's H": 1.59}, "its_most_stretched_bond": "Hf–N, by 4%", "states": {"the surface alone": {"bonded_neighbours_Å": {"H109": "O105 0.96"}, "bader_charges_e": {"H109": 0.62}, "gap_eV": {"r²SCAN+rVV10": 6.72, "HSE06-D3(BJ)": 7.77}, "band_edges_from_the_vacuum_eV": {"r²SCAN+rVV10": {"highest_filled": -8.31, "lowest_empty": -1.59}, "HSE06-D3(BJ)": {"highest_filled": -9.17, "lowest_empty": -1.4}}, "dipole_e_Å": -0.08}, "the free molecule": {"bonded_neighbours_Å": {"Hf113": "N143 2.04, N125 2.04, N134 2.05, C117 2.51, C116 2.53, C118 2.54, C114 2.55, C115 2.56", "N134": "C133 1.44, C135 1.45, Hf113 2.05"}, "bader_charges_e": {"Hf113": 2.35, "N134": -1.26}, "homo_lumo_gap_eV": {"r²SCAN+rVV10": 3.76, "HSE06-D3(BJ)": 4.56}}, "the bound molecule": {"bonded_neighbours_Å": {"H109": "O105 1.04", "Hf113": "N143 2.02, N125 2.02, N134 2.13, C117 2.50, C118 2.52, C116 2.52, C114 2.54, C115 2.56", "N134": "C133 1.47, C135 1.47, Hf113 2.13"}, "bader_charges_e": {"H109": 0.61, "Hf113": 2.35, "N134": -1.26, "sum over the atoms from the gas": 0.14}, "gap_eV": {"r²SCAN+rVV10": 4.17, "HSE06-D3(BJ)": 4.99}, "dipole_e_Å": 0.74}}, "vibrations": {"method": "r²SCAN+rVV10, harmonic, with imaginary wavenumbers written as negative", "moving_atoms": "C11H24HfN3", "zero_point_energy_less_the_reactants_eV": 0.05, "wavenumbers_per_cm": [3246, 3233, 3222, 3215, 3208, 3116, 3109, 3093, 3091, 3052, 3049, 3013, 2998, 2993, 2991, 2979, 2976, 2966, 2957, 2948, 2944, 2942, 2939, 2197, 1513, 1510, 1509, 1493, 1491, 1490, 1484, 1482, 1478, 1469, 1463, 1462, 1460, 1457, 1456, 1453, 1450, 1432, 1429, 1425, 1385, 1381, 1282, 1281, 1280, 1279, 1252, 1169, 1166, 1164, 1151, 1151, 1143, 1122, 1105, 1098, 1095, 1083, 1082, 1080, 1076, 1070, 1056, 1039, 1024, 974, 959, 933, 927, 914, 864, 859, 840, 821, 809, 639, 632, 537, 534, 492, 355, 338, 335, 318, 303, 293, 287, 276, 267, 259, 248, 245, 217, 214, 206, 188, 177, 164, 142, 130, 119, 109, 102, 101, 89, 74, 63, 62, 49, 39, 32, 24, 14]}, "positions_Å": "O105 6.85 -1.26 14.16; H109 7.33 -0.98 15.04; Hf113 7.28 0.91 17.29; C114 7.22 3.45 17.13; C115 8.50 3.06 16.65; C116 8.30 2.32 15.46; C117 6.91 2.26 15.21; C118 6.24 2.96 16.24; H119 7.03 4.02 18.03; H120 9.45 3.27 17.11; H121 9.07 1.88 14.85; H122 6.42 1.79 14.36; H123 5.17 3.09 16.32; C124 8.24 -0.15 19.79; N125 8.18 1.13 19.09; C126 8.84 2.15 19.86; H127 9.28 -0.50 19.90; H128 7.80 -0.08 20.79; H129 7.69 -0.93 19.25; H130 8.78 3.12 19.36; H131 8.39 2.26 20.85; H132 9.91 1.92 20.01; C133 7.71 -2.16 16.90; N134 8.11 -0.84 16.42; C135 9.50 -0.91 15.97; H136 6.66 -2.16 17.21; H137 7.84 -2.92 16.12; H138 8.32 -2.48 17.76; H139 9.61 -1.63 15.15; H140 9.86 0.06 15.61; H141 10.17 -1.23 16.78; C142 4.53 -0.08 16.71; N143 5.45 0.22 17.79; C144 4.81 0.08 19.08; H145 3.63 0.54 16.75; H146 5.00 0.11 15.73; H147 4.22 -1.13 16.72; H148 5.50 0.34 19.88; H149 4.47 -0.96 19.24; H150 3.92 0.72 19.16"}, "reactions": [{"sort": "exchange of its NMe₂ with the face's O–H", "equation": "O–H* + HfCp(NMe₂)₃ → O–Hf(C₅H₅)(NMe₂)₂* + HNMe₂", "reacting_bonds": {"where_the_path's_search_began": "at an OH bonded to one Si, with that group's own hydrogen", "bonds_to_form": ["H109–N134", "Hf113–O105"], "bonds_to_break": ["O105–H109"], "bonds_free_to_break_or_stay": ["Hf113–N134"]}, "outcome": "One saddle was found on the path.", "doubts": ["Some of these results are doubtful; see the notes after them."], "values": [{"quantity": "barrier, from the bound molecule to the highest saddle", "eV": {"r²SCAN+rVV10": 0.11, "HSE06-D3(BJ)": 0.11, "optB88-vdW": 0.1, "rev-vdW-DF2": 0.08, "ωB97M-V": 0.15}, "agreement": "The slab's 5 methods with dispersion span 0.07 eV, or 64% of r²SCAN+rVV10's value."}, {"quantity": "energy of the highest saddle, from the reactants apart", "eV": {"r²SCAN+rVV10": -1.04, "HSE06-D3(BJ)": -1.07, "optB88-vdW": -1.19, "rev-vdW-DF2": -0.93, "ωB97M-V": -0.98}, "agreement": "The slab's 5 methods with dispersion agree on the sign, and span 0.26 eV, or 25% of r²SCAN+rVV10's value."}, {"quantity": "reaction energy with all the products on the surface, from the reactants apart", "eV": {"r²SCAN+rVV10": -2.26, "HSE06-D3(BJ)": -2.25, "optB88-vdW": -2.34, "rev-vdW-DF2": -1.97, "ωB97M-V": -2.37}, "agreement": "The slab's 5 methods with dispersion agree on the sign, and span 0.40 eV, or 18% of r²SCAN+rVV10's value."}, {"quantity": "reaction energy with the by-product in the gas, from the reactants apart", "eV": {"r²SCAN+rVV10": -1.55, "HSE06-D3(BJ)": -1.67, "optB88-vdW": -1.61, "rev-vdW-DF2": -1.38, "ωB97M-V": -1.59}, "agreement": "The slab's 5 methods with dispersion agree on the sign, and span 0.29 eV, or 19% of r²SCAN+rVV10's value."}, {"quantity": "desorption energy of the by-product, which includes the surface's relaxation afterwards, with no barrier searched for", "eV": {"r²SCAN+rVV10": 0.71, "HSE06-D3(BJ)": 0.58, "optB88-vdW": 0.73, "rev-vdW-DF2": 0.59, "ωB97M-V": 0.78}, "agreement": "The slab's 5 methods with dispersion agree on the sign, and span 0.20 eV, or 28% of r²SCAN+rVV10's value."}], "states": [{"state": "the path's start", "is": "a minimum", "energy_eV": -1.07, "lengths_Å": {"H109–N134": 1.6, "Hf113–O105": 3.63, "O105–H109": 1.04, "Hf113–N134": 2.11}, "bonded_neighbours_Å": {"O105": "H109 1.04, Si81 1.61", "H109": "O105 1.04", "Hf113": "N125 2.02, N143 2.03, N134 2.11, C117 2.48, C118 2.51, C116 2.53, C114 2.55, C115 2.58, C124 2.86", "N134": "C133 1.46, C135 1.46, Hf113 2.11"}, "bader_charges_e": {"O105": -1.52, "H109": 0.61, "Hf113": 2.36, "N134": -1.26, "sum over the atoms from the gas": 0.14}, "gap_eV": {"r²SCAN+rVV10": 4.05, "HSE06-D3(BJ)": 4.86}, "dipole_e_Å": 0.78}, {"state": "the saddle", "is": "a saddle", "energy_eV": -1.04, "lengths_Å": {"H109–N134": 1.3, "Hf113–O105": 3.53, "O105–H109": 1.2, "Hf113–N134": 2.16}, "angles_deg": {"O105–H109–N134": 174, "Hf113–N134–H109": 99, "H109–O105–Hf113": 38, "N134–Hf113–O105": 44}, "imaginary_wavenumber_per_cm": 549, "bonded_neighbours_Å": {"O105": "H109 1.20, Si81 1.59", "H109": "O105 1.20, N134 1.30", "Hf113": "N125 2.01, N143 2.02, N134 2.16, C117 2.47, C118 2.49, C116 2.53, C114 2.53, C115 2.57, C124 2.84", "N134": "H109 1.30, C135 1.47, C133 1.47, Hf113 2.16"}, "bader_charges_e": {"O105": -1.54, "H109": 0.57, "Hf113": 2.35, "N134": -1.25}, "gap_eV": {"r²SCAN+rVV10": 4.16, "HSE06-D3(BJ)": 5.0}, "dipole_e_Å": 1.05}, {"state": "the path's end", "is": "a minimum", "energy_eV": -2.26, "lengths_Å": {"H109–N134": 1.02, "Hf113–O105": 2.03, "O105–H109": 2.55, "Hf113–N134": 2.45}, "bonded_neighbours_Å": {"O105": "Si81 1.59, Hf113 2.03", "H109": "N134 1.02", "Hf113": "O105 2.03, N125 2.06, N143 2.16, N134 2.45, C117 2.48, C118 2.49, C116 2.51, C114 2.53, C115 2.54", "N134": "H109 1.02, C135 1.47, C133 1.48, Hf113 2.45"}, "bader_charges_e": {"O105": -1.55, "H109": 0.4, "Hf113": 2.46, "N134": -1.11}, "gap_eV": {"r²SCAN+rVV10": 3.85, "HSE06-D3(BJ)": 4.69}, "dipole_e_Å": 0.64}, {"state": "the surface after the step", "is": "a minimum", "lengths_Å": {"Hf113–O105": 1.96}, "bonded_neighbours_Å": {"O105": "Si81 1.59, Hf113 1.96", "Hf113": "O105 1.96, N125 2.01, N143 2.08, C117 2.47, C118 2.48, C116 2.52, C114 2.53, C115 2.55, C124 2.79"}, "bader_charges_e": {"O105": -1.53, "Hf113": 2.42}, "gap_eV": {"r²SCAN+rVV10": 4.29, "HSE06-D3(BJ)": 4.99}, "band_edges_from_the_vacuum_eV": {"r²SCAN+rVV10": {"highest_filled": -5.21, "lowest_empty": -0.92}, "HSE06-D3(BJ)": {"highest_filled": -5.8, "lowest_empty": -0.81}}, "dipole_e_Å": 0.63}, {"state": "the leaving gas", "is": "a molecule of C₂H₇N", "lengths_Å": {"H109–N134": 1.01}, "bonded_neighbours_Å": {"H109": "N134 1.01", "N134": "H109 1.01, C135 1.45, C133 1.45"}, "bader_charges_e": {"H109": 0.34, "N134": -1.03}, "homo_lumo_gap_eV": {"r²SCAN+rVV10": 5.15, "HSE06-D3(BJ)": 5.6}}], "vibrations_at_its_top": {"method": "r²SCAN+rVV10, harmonic, with imaginary wavenumbers written as negative", "moving_atoms": "C11H24HfN3", "zero_point_energy_less_the_reactants_eV": -0.02, "wavenumbers_per_cm": [3231, 3221, 3217, 3207, 3203, 3118, 3103, 3098, 3085, 3053, 3045, 3039, 3034, 2996, 2987, 2986, 2984, 2981, 2976, 2951, 2943, 2940, 2923, 1541, 1515, 1513, 1509, 1494, 1493, 1488, 1487, 1483, 1480, 1471, 1469, 1466, 1464, 1460, 1460, 1459, 1454, 1434, 1431, 1428, 1390, 1387, 1383, 1289, 1284, 1280, 1252, 1170, 1165, 1152, 1151, 1144, 1143, 1121, 1099, 1098, 1094, 1092, 1084, 1080, 1077, 1054, 1046, 1029, 967, 953, 941, 927, 912, 864, 861, 853, 813, 808, 641, 629, 612, 535, 534, 471, 337, 334, 325, 317, 296, 288, 277, 268, 261, 249, 244, 229, 219, 209, 202, 187, 160, 155, 132, 131, 117, 109, 104, 95, 77, 68, 65, 53, 37, 31, 25, 11, -474]}, "positions_Å": {"the saddle": "Si81 5.10 12.19 12.77; O105 5.02 11.35 14.12; H109 5.69 11.70 15.05; Hf113 4.78 12.72 17.37; C114 3.23 14.71 17.54; C115 4.28 15.14 16.69; C116 4.24 14.36 15.52; C117 3.17 13.43 15.64; C118 2.54 13.67 16.89; H119 3.00 15.11 18.52; H120 4.98 15.93 16.90; H121 4.90 14.45 14.67; H122 2.90 12.67 14.92; H123 1.69 13.12 17.29; C124 6.61 12.45 19.52; N125 5.70 13.46 19.00; C126 5.82 14.69 19.74; H127 7.66 12.76 19.43; H128 6.41 12.24 20.58; H129 6.51 11.50 18.98; H130 5.15 15.45 19.34; H131 5.56 14.54 20.80; H132 6.84 15.08 19.71; C133 6.96 10.64 16.40; N134 6.38 11.97 16.12; C135 7.47 12.90 15.77; H136 6.16 9.93 16.64; H137 7.50 10.27 15.52; H138 7.66 10.67 17.24; H139 8.03 12.53 14.91; H140 7.07 13.88 15.50; H141 8.16 13.02 16.61; C142 3.73 10.45 19.31; N143 3.95 10.98 17.98; C144 3.31 10.17 16.96; H145 4.16 9.44 19.41; H146 4.19 11.09 20.06; H147 2.66 10.37 19.54; H148 3.50 10.56 15.96; H149 2.22 10.11 17.11; H150 3.69 9.14 16.97", "the surface after the step": "Si81 5.13 12.34 12.77; O105 4.97 11.59 14.16; Hf113 4.79 11.31 16.10; C114 3.88 12.42 18.17; C115 4.46 13.47 17.41; C116 3.74 13.59 16.21; C117 2.71 12.62 16.21; C118 2.79 11.90 17.43; H119 4.21 12.07 19.14; H120 5.32 14.06 17.70; H121 3.98 14.27 15.40; H122 2.03 12.41 15.40; H123 2.14 11.09 17.74; C124 7.48 10.57 16.02; N125 6.63 11.34 16.92; C126 7.38 11.93 17.99; H127 8.25 11.19 15.55; H128 7.98 9.74 16.54; H129 6.90 10.12 15.20; H130 6.73 12.47 18.68; H131 7.92 11.17 18.56; H132 8.13 12.64 17.60; C142 4.84 8.33 17.07; N143 4.26 9.30 16.14; C144 2.92 8.89 15.76; H145 4.89 7.33 16.62; H146 5.86 8.62 17.35; H147 4.25 8.25 17.99; H148 2.49 9.61 15.06; H149 2.25 8.81 16.63; H150 2.92 7.91 15.27"}, "notes_on_the_results": {"doubts": ["Another proposed path, which might be lower, came to nothing in DFT. The path has a hump, at which no saddle was found."]}}, {"sort": "exchange of its C₅H₅ with the face's O–H", "equation": "O–H* + HfCp(NMe₂)₃ → O–Hf(NMe₂)₃* + CpH, with further changes of bonds", "reacting_bonds": {"where_the_path's_search_began": "at an OH bonded to one Si, with that group's own hydrogen", "bonds_to_form": ["H109–C114", "Hf113–O105"], "bonds_to_break": ["O105–H109"], "bonds_free_to_break_or_stay": ["Hf113–C114", "Hf113–C115", "Hf113–C116", "Hf113–C117", "Hf113–C118"]}, "outcome": "One saddle was found on the path.", "doubts": ["Some of these results are doubtful; see the notes after them."], "values": [{"quantity": "barrier, from the bound molecule to the highest saddle", "eV": {"r²SCAN+rVV10": 0.92, "HSE06-D3(BJ)": 1.0, "optB88-vdW": 0.82, "rev-vdW-DF2": 0.87, "ωB97M-V": 1.11}, "agreement": "The slab's 5 methods with dispersion span 0.29 eV, or 32% of r²SCAN+rVV10's value."}, {"quantity": "energy of the highest saddle, from the reactants apart", "eV": {"r²SCAN+rVV10": -0.22, "HSE06-D3(BJ)": -0.18, "optB88-vdW": -0.48, "rev-vdW-DF2": -0.13, "ωB97M-V": -0.02}, "agreement": "The slab's 5 methods with dispersion agree on the sign, and span 0.46 eV, or 209% of r²SCAN+rVV10's value."}, {"quantity": "energy of the path's last minimum, from the reactants apart. It lies near or above the products apart, and no barrier between the two is known", "eV": {"r²SCAN+rVV10": -1.45, "HSE06-D3(BJ)": -1.52, "optB88-vdW": -1.86, "rev-vdW-DF2": -1.42, "ωB97M-V": -1.43}, "agreement": "The slab's 5 methods with dispersion agree on the sign, and span 0.44 eV, or 30% of r²SCAN+rVV10's value."}, {"quantity": "reaction energy with the by-product in the gas, from the reactants apart", "eV": {"r²SCAN+rVV10": -2.06, "HSE06-D3(BJ)": -2.11, "optB88-vdW": -2.26, "rev-vdW-DF2": -1.93, "ωB97M-V": -2.13}, "agreement": "The slab's 5 methods with dispersion agree on the sign, and span 0.33 eV, or 16% of r²SCAN+rVV10's value."}], "states": [{"state": "the saddle", "is": "a saddle", "energy_eV": -0.22, "lengths_Å": {"H109–C114": 1.38, "Hf113–O105": 2.22, "O105–H109": 1.28, "Hf113–C114": 3.58, "Hf113–C115": 3.28, "Hf113–C116": 2.63, "Hf113–C117": 2.64, "Hf113–C118": 3.3}, "angles_deg": {"O105–H109–C114": 169, "Hf113–C114–H109": 43, "H109–O105–Hf113": 100, "C114–Hf113–O105": 47, "C115–Hf113–O105": 62, "C116–Hf113–O105": 85, "C117–Hf113–O105": 84, "C118–Hf113–O105": 61}, "imaginary_wavenumber_per_cm": 976, "bonded_neighbours_Å": {"O105": "Si81 1.63, Hf113 2.22", "H109": "C114 1.38", "Hf113": "N125 2.01, N134 2.06, N143 2.10, O105 2.22, C116 2.63, C117 2.64", "C114": "H119 1.08, H109 1.38, C118 1.43, C115 1.43", "C115": "H120 1.08, C116 1.39, C114 1.43", "C116": "H121 1.08, C115 1.39, C117 1.45, Hf113 2.63", "C117": "H122 1.08, C118 1.39, C116 1.45, Hf113 2.64", "C118": "H123 1.08, C117 1.39, C114 1.43"}, "bader_charges_e": {"O105": -1.5, "H109": 0.44, "Hf113": 2.45, "C114": -0.19, "C115": -0.05, "C116": -0.19, "C117": -0.2, "C118": -0.05}, "gap_eV": {"r²SCAN+rVV10": 3.79, "HSE06-D3(BJ)": 4.6}, "dipole_e_Å": 0.3}, {"state": "the path's end", "is": "a minimum", "energy_eV": -1.45, "lengths_Å": {"H109–C114": 1.1, "Hf113–O105": 1.95, "O105–H109": 2.83, "Hf113–C114": 3.74, "Hf113–C115": 2.85, "Hf113–C116": 2.98, "Hf113–C117": 3.85, "Hf113–C118": 4.21}, "bonded_neighbours_Å": {"O105": "Si81 1.61, Hf113 1.95", "H109": "C114 1.10", "Hf113": "O105 1.95, N125 2.01, N134 2.02, N143 2.22, C115 2.85", "C114": "H109 1.10, H119 1.10, C118 1.49, C115 1.50", "C115": "H120 1.08, C116 1.36, C114 1.50, Hf113 2.85", "C116": "H121 1.08, C115 1.36, C117 1.46", "C117": "H122 1.08, C118 1.35, C116 1.46", "C118": "H123 1.08, C117 1.35, C114 1.49"}, "bader_charges_e": {"O105": -1.5, "H109": 0.07, "Hf113": 2.47, "C114": 0.01, "C115": -0.13, "C116": -0.08, "C117": -0.03, "C118": -0.03}, "gap_eV": {"r²SCAN+rVV10": 3.3, "HSE06-D3(BJ)": 4.25}, "dipole_e_Å": 1.16, "other_bonds_since_the_reactants": "H102–N143 formed, and O98–H102 parted"}, {"state": "the surface after the step", "is": "a minimum", "lengths_Å": {"Hf113–O105": 2.01}, "bonded_neighbours_Å": {"O105": "Si81 1.60, Hf113 2.01", "Hf113": "O98 2.00, O105 2.01, N134 2.00, N125 2.10, N143 2.52, C135 2.87"}, "bader_charges_e": {"O105": -1.52, "Hf113": 2.58}, "gap_eV": {"r²SCAN+rVV10": 4.28, "HSE06-D3(BJ)": 5.01}, "band_edges_from_the_vacuum_eV": {"r²SCAN+rVV10": {"highest_filled": -5.1, "lowest_empty": -0.82}, "HSE06-D3(BJ)": {"highest_filled": -5.74, "lowest_empty": -0.73}}, "dipole_e_Å": 0.71, "other_bonds_since_the_reactants": "O98–Hf113 and H102–N143 formed, and O98–H102 and Hf113–N143 parted"}], "notes_on_the_results": {"doubts": ["By the path's end, H102–N143 formed, and O98–H102 parted too. The energies include that.", "By the surface after the step, O98–Hf113 formed, and Hf113–N143 parted too. The energies include that."]}}], "rates": {"about": "Rates are by transition-state theory, from each named method's energies on r²SCAN+rVV10's structures, with a value for each temperature. The spread is the range of the methods' logarithms. rev-vdW-DF2 and optB88-vdW are close kin, so their agreement shows little. Gases are ideal, with their translation, rigid rotation, symmetry number and spin. Calculated vibrations are r²SCAN+rVV10's harmonic ones, of the whole molecule and of the surface's light atoms that it engages. A small imaginary one counts as real, and any under 50 cm⁻¹ is raised to that. Estimated vibrations come from a rule of ours, which turns a gas's rigid motions into soft vibrations and is fitted to calculated ones, so their prefactors are only typical ones. On 919 calculated states, most of them outside that fit, it misses the free energy's thermal part by 12% on average (about 13-fold in a rate at 280 °C), and by far more with bulky ligands, so it's shifted to match a like calculated state where there is one. Every site is taken to cover 0.2 nm², to match the calculated one, to ignore its neighbours and to trap each molecule that strikes it while it's empty. Desorption follows from that by detailed balance. “At once” marks a constant over kT/h, about 10¹³ s⁻¹, where this theory fails and no spread is given. A reaction's rate is how fast an unreacted site is converted for good, if that were its only reaction. A product can fall back until its by-product leaves, or until a further step uses it up, which is assumed to take a second. Only the time that a site spends unreacted is counted, so a rate can exceed that step's. The rate includes the wait for a molecule, so it can't exceed the collisions, and methods that all reach that limit may still differ on the barrier. Tunnelling, other conformers and a weakly bound molecule's free gliding are left out, so the spread isn't the whole error. These are single steps on an ideal face, and not rates of growth.", "celsius": [150, 250, 350, 450], "gas_pressure_Pa": 10, "log10_collisions_with_a_site_per_second": [4.1, 4.1, 4.0, 4.0], "the_whole_molecule": {"vibrations": "calculated", "entropy_of_adsorption_J_per_mol_K_at_250_C_and_1_bar": -227, "desorption": {"log10_prefactor_per_second_at_250_C": 19.7, "arrhenius_activation_energy_eV_at_250_C": {"r²SCAN+rVV10": 1.05, "rev-vdW-DF2": 0.9, "optB88-vdW": 1.2, "HSE06-D3(BJ)": 1.08, "ωB97M-V": 1.03}, "log10_rate_constant_per_second": {"r²SCAN+rVV10": [7.2, 9.6, 11.2, 12.3], "rev-vdW-DF2": [8.9, 11.0, 12.4, "at once"], "optB88-vdW": [5.4, 8.2, 10.0, 11.3], "HSE06-D3(BJ)": [6.8, 9.3, 10.9, 12.1], "ωB97M-V": [7.4, 9.8, 11.4, 12.5], "spread": [3.5, 2.8, 2.4, null]}}, "log10_share_of_sites_taken_if_it_did_not_react": {"r²SCAN+rVV10": [-3.1, -5.5, -7.2, -8.3], "rev-vdW-DF2": [-4.8, -6.9, -8.3, -9.4], "optB88-vdW": [-1.3, -4.1, -6.0, -7.3], "HSE06-D3(BJ)": [-2.7, -5.2, -6.9, -8.1], "ωB97M-V": [-3.3, -5.7, -7.3, -8.5], "spread": [3.5, 2.8, 2.3, 2.1]}}, "reactions": [{"equation": "O–H* + HfCp(NMe₂)₃ → O–Hf(C₅H₅)(NMe₂)₂* + HNMe₂", "vibrations": "calculated", "over_its_transition_state_from_the_bound_molecule": {"log10_prefactor_per_second_at_250_C": 12.8, "arrhenius_activation_energy_eV_at_250_C": {"r²SCAN+rVV10": 0.06, "rev-vdW-DF2": 0.03, "optB88-vdW": 0.05, "HSE06-D3(BJ)": 0.06, "ωB97M-V": 0.1}, "log10_rate_constant_per_second": {"r²SCAN+rVV10": [12.1, 12.2, 12.3, 12.4], "rev-vdW-DF2": [12.5, 12.5, 12.6, 12.6], "optB88-vdW": [12.2, 12.3, 12.4, 12.4], "HSE06-D3(BJ)": [12.0, 12.2, 12.3, 12.4], "ωB97M-V": [11.6, 11.8, 12.0, 12.1], "spread": [0.9, 0.7, 0.6, 0.5]}}, "log10_reverse_rate_constant_per_second": {"r²SCAN+rVV10": [2.1, 4.6, 6.3, 7.5], "rev-vdW-DF2": [4.3, 6.4, 7.8, 8.8], "optB88-vdW": [3.1, 5.4, 6.9, 8.1], "HSE06-D3(BJ)": [2.6, 5.0, 6.6, 7.8], "ωB97M-V": [0.1, 3.0, 4.9, 6.4], "spread": [4.2, 3.4, 2.9, 2.4]}, "desorption_of_its_by_product": {"log10_rate_constant_per_second": {"r²SCAN+rVV10": [12.3, "at once", "at once", "at once"], "rev-vdW-DF2": ["at once", "at once", "at once", "at once"], "optB88-vdW": [12.0, "at once", "at once", "at once"], "HSE06-D3(BJ)": ["at once", "at once", "at once", "at once"], "ωB97M-V": [11.5, 13.0, "at once", "at once"]}}, "log10_chance_that_a_colliding_molecule_reacts_before_it_leaves": {"r²SCAN+rVV10": [0.0, 0.0, 0.0, -0.3], "rev-vdW-DF2": [0.0, 0.0, -0.2, -0.8], "optB88-vdW": [0.0, 0.0, 0.0, 0.0], "HSE06-D3(BJ)": [0.0, 0.0, 0.0, -0.2], "ωB97M-V": [0.0, 0.0, -0.1, -0.5], "spread": [0.0, 0.0, 0.2, 0.8]}, "log10_rate_per_site_per_second_if_it_were_the_only_reaction": {"r²SCAN+rVV10": [4.1, 4.1, 4.0, 3.7], "rev-vdW-DF2": [4.1, 4.1, 3.8, 3.2], "optB88-vdW": [4.1, 4.1, 4.0, 4.0], "HSE06-D3(BJ)": [4.1, 4.1, 4.0, 3.8], "ωB97M-V": [4.1, 4.1, 3.9, 3.5], "spread": [0.0, 0.0, 0.2, 0.8]}}, {"equation": "O–H* + HfCp(NMe₂)₃ → O–Hf(NMe₂)₃* + CpH, with further changes of bonds", "vibrations": "calculated and estimated", "over_its_transition_state_from_the_bound_molecule": {"log10_prefactor_per_second_at_250_C": 12.8, "log10_rate_constant_per_second": {"r²SCAN+rVV10": [2.4, 4.4, 5.7, 6.7], "rev-vdW-DF2": [3.0, 4.9, 6.1, 7.1], "optB88-vdW": [3.7, 5.4, 6.6, 7.5], "HSE06-D3(BJ)": [1.5, 3.6, 5.1, 6.2], "ωB97M-V": [0.2, 2.6, 4.2, 5.4], "spread": [3.5, 2.8, 2.4, 2.1]}}, "log10_rate_per_site_per_second_if_it_were_the_only_reaction": {"r²SCAN+rVV10": [-0.7, -1.1, -1.4, -1.6], "rev-vdW-DF2": [-1.8, -2.0, -2.2, -2.3], "optB88-vdW": [2.3, 1.3, 0.6, 0.1], "HSE06-D3(BJ)": [-1.2, -1.5, -1.8, -1.9], "ωB97M-V": [-3.1, -3.1, -3.1, -3.1], "spread": [5.4, 4.4, 3.7, 3.2]}}]}, "run_times": ["placing of the adsorbate's starts, by geometry alone: 7 s on 4 vCPUs (AMD EPYC).", "relaxations with a learned potential, and not DFT, 2 runs (150 atoms): 1 to 42 s each on one shared H100.", "anneals by molecular dynamics, and relaxations with a learned potential, and not DFT, 3 runs (139 to 150 atoms): 44 to 66 s each on one shared H100.", "search for poses with the learned potential PET-MAD-S 1.6.0 and D3 (150 atoms): 2,516 s on 16 vCPUs (AMD EPYC).", "r²SCAN+rVV10 relaxation, with the learned potential PET-MAD choosing the steps, 15 runs (112 to 150 atoms): 41 to 766 s each on 16 vCPUs (AMD EPYC, Intel Xeon).", "r²SCAN+rVV10 single point, with a search for lower electronic states, 15 runs (112 to 150 atoms): 42 to 550 s each on 16 vCPUs (AMD EPYC, Intel Xeon).", "r²SCAN+rVV10 relaxation of a molecule in the DFT code, with the learned potential PET-MAD choosing the steps (38 atoms): 79 s on 16 vCPUs (AMD EPYC).", "r²SCAN+rVV10 single point of a molecule in the DFT code, with a search for lower electronic states (38 atoms): 49 s on 16 vCPUs (AMD EPYC).", "search for the step's paths with the learned potential PET-MAD and D3(BJ), 2 runs (150 atoms): 7,064 to 8,148 s each on 16 vCPUs (AMD EPYC).", "first guesses at the step's saddles with the learned potential PET-MAD and D3(BJ), 2 runs (150 atoms): 765 to 774 s each on 16 vCPUs (AMD EPYC).", "searches for saddles and their ends with a learned potential, and not DFT, 6 runs (150 atoms): 46 to 385 s each on one shared H100.", "turning groups about their bonds, with no energies, 2 runs: 3 s each on 4 vCPUs (AMD EPYC).", "checks of the proposed structures with the learned potential PET-MAD and D3(BJ), 2 runs (150 atoms): 543 to 770 s each on 8 vCPUs (AMD EPYC).", "r²SCAN+rVV10 search for saddles and their ends in the DFT code, with the learned potential PET-MAD choosing the steps, 2 runs (150 atoms): 1,372 to 9,122 s each on 32 vCPUs (AMD EPYC, Intel Xeon).", "r²SCAN+rVV10 relaxation of a molecule in the DFT code, with the learned potential PET-MAD choosing the steps, 2 runs (10 to 11 atoms): 22 to 27 s each on 8 vCPUs (AMD EPYC, Intel Xeon).", "r²SCAN+rVV10 single point of a molecule in the DFT code, with a search for lower electronic states, 2 runs (10 to 11 atoms): 25 to 44 s each on 8 vCPUs (AMD EPYC).", "rev-vdW-DF2 single point of a molecule in the DFT code, with a search for lower electronic states (38 atoms): 27 s on 16 vCPUs (AMD EPYC).", "optB88-vdW single point of a molecule in the DFT code, with a search for lower electronic states (38 atoms): 33 s on 16 vCPUs (AMD EPYC).", "HSE06-D3(BJ) single point of a molecule in the DFT code, with a search for lower electronic states (38 atoms): 15 s on one H200.", "ωB97M-V single point of a molecule in the DFT code, with a search for lower electronic states (38 atoms): 43 s on one H200.", "rev-vdW-DF2 single point of a molecule in the DFT code, with a search for lower electronic states, 2 runs (10 to 11 atoms): 22 to 116 s each on 8 vCPUs (AMD EPYC, Intel Xeon).", "optB88-vdW single point of a molecule in the DFT code, with a search for lower electronic states, 2 runs (10 to 11 atoms): 24 to 117 s each on 8 vCPUs (AMD EPYC, Intel Xeon).", "HSE06-D3(BJ) single point of a molecule in the DFT code, with a search for lower electronic states, 2 runs (10 to 11 atoms): 27 to 94 s each on 8 vCPUs (AMD EPYC, Intel Xeon).", "ωB97M-V single point of a molecule in the DFT code, with a search for lower electronic states, 2 runs (10 to 11 atoms): 67 to 138 s each on 8 vCPUs (AMD EPYC, Intel Xeon).", "rev-vdW-DF2 single point, with a search for lower electronic states, 2 runs (112 to 150 atoms): 120 to 169 s each on 16 vCPUs (AMD EPYC, Intel Xeon).", "optB88-vdW single point, with a search for lower electronic states, 2 runs (112 to 150 atoms): 38 to 224 s each on 16 vCPUs (AMD EPYC, Intel Xeon).", "HSE06-D3(BJ) single point, with a search for lower electronic states, 2 runs (112 to 150 atoms): 205 to 671 s each on 16 vCPUs (AMD EPYC, Intel Xeon).", "ωB97M-V single point, with a search for lower electronic states (112 atoms): 450 s on 16 vCPUs (AMD EPYC).", "rev-vdW-DF2 single points on 4 structures in the DFT code, with a search for lower electronic states, 2 runs (150 atoms): 353 to 377 s each on 16 vCPUs (Intel Xeon).", "optB88-vdW single points on 4 structures in the DFT code, with a search for lower electronic states, 2 runs (150 atoms): 260 to 503 s each on 16 vCPUs (AMD EPYC, Intel Xeon).", "HSE06-D3(BJ) single points on 4 structures in the DFT code, with a search for lower electronic states, 2 runs (150 atoms): 1,454 to 2,260 s each on 16 vCPUs (Intel Xeon).", "a run of the DFT code that needed more memory, 3 runs (139 to 150 atoms): 930 to 2,036 s each on 16 vCPUs (AMD EPYC, Intel Xeon).", "ωB97M-V single points on 4 structures in the DFT code, with a search for lower electronic states, 2 runs (150 atoms): 2,014 to 4,091 s each on 32 vCPUs (AMD EPYC, Intel Xeon).", "r²SCAN+rVV10 search for saddles and their ends in the DFT code, with the learned potential PET-MAD choosing the steps, 2 runs (150 atoms): 2,248 to 2,908 s each on 16 vCPUs (AMD EPYC, Intel Xeon).", "r²SCAN+rVV10 force constants by finite differences in the DFT code, 16 runs (38 to 150 atoms): 216 to 4,505 s each on 16 vCPUs (AMD EPYC, Intel Xeon).", "ωB97M-V single point, with a search for lower electronic states (150 atoms): 1,881 s on 32 vCPUs (Intel Xeon).", "r²SCAN+rVV10 force constants by finite differences in the DFT code (10 atoms): 288 s on 8 vCPUs (AMD EPYC)."]}